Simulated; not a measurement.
{"formula": "Ba4AgAuO", "space_group": "Cmcm", "property": "optical response and colour of a metal", "method": {"name": "r²SCAN", "program": "dft", "known_error": "In our tests on 21 metals, its reflectance near 633 nm missed the measured one by 4 percentage points in the median, but by 19 to 28 in copper, TiN and AuAl₂, and in an earlier test by 38 in VN."}, "notes": ["The spectrum is that of independent particles, without local fields or spin–orbit coupling. The free electrons' damping isn't calculated, but taken as 0.1 eV. The transitions between bands are smeared by 0.1 eV, and their lifetimes, which would smooth peaks and dips, are left out.", "A reflectance is a flat surface's at normal incidence, and the colour is that of its mirror reflection in daylight. They and ε are means over polarisations. The film is free-standing and has that mean ε, and the sunlight is AM1.5G. The sphere is far smaller than the wavelength, and a value for a range is a mean over photon energy. The dip is the lowest clear local minimum from 390 to 750 nm, and its place is only rough.", "The lowest plasmon is taken as the first energy at which ε₁ rises through zero with an ε₂ under 2, or under 5 if that zero is sharp."], "values": {"unscreened_plasma_energy_of_free_electrons_eV": 2.26, "least_unscreened_plasma_energy_over_polarisations_eV": 1.55, "polarisation_of_plasmon_and_onset": "along a", "lowest_plasmon_eV": null, "interband_onset_eV": null, "reflectance_percent": {"450 nm": 23, "550 nm": 38, "633 nm": 53, "650 nm": 53}, "permittivity_at_633_nm": {"ε1": -2.0, "ε2": 6.0}, "dip_in_reflectance": {"wavelength_nm": 460, "reflectance_percent": 21}, "interband_ε2": {"0.5 eV": 39, "0.75 eV": 33, "1 eV": 23, "1.25 eV": 10, "1.5 eV": 7.1, "2 eV": 5.7, "3 eV": 4.8, "5 eV": 4.2}, "plasmonic_quality_−ε1/ε2_at_633_nm": 0.33, "colour_CIELAB": {"L*": 70, "a*": 9, "b*": 23, "C*": 24}, "sunlight_absorbed_by_an_opaque_piece_percent": 49, "daylight_through_a_10_nm_film_percent": 61, "width_of_hyperbolic_range_eV": 0.0, "absorption_of_a_small_sphere_in_water_um2_per_um3": {"400 to 700 nm": 39, "700 to 1350 nm": 12}, "mean_interband_ε2_from_800_to_2500_nm": 21}, "structure": {"cell": {"a": 7.424, "b": 17.789, "c": 7.411}, "sites": [["Ba", "4c", 0, 0.061, 0.25], ["Ba", "4c", 0, 0.42, 0.25], ["Ba", "8d", 0.25, 0.25, 0], ["Ag", "4c", 0, 0.616, 0.25], ["Au", "4c", 0, 0.8783, 0.25], ["O", "4c", 0, 0.2748, 0.25]], "relaxed_in": "r²SCAN", "starting_structure": "a calculated one from the Alexandria database"}, "ground_state": {"method": "r²SCAN", "program": "dft", "energy_above_hull_meV_per_atom": 51, "magnetic_order": "none"}, "notes_on_the_results": {"notes": ["The free electrons' plasma energy is 2.26 eV (2.5 along a, 1.5 along b and 2.5 along c). The plasmon is given for light polarised along a, where the crystal conducts best. That polarisation's ε₁ first rises through zero at 2.45 eV, but with an ε₂ of 2.6 that is too damped to count as a plasmon. With such a loss a zero counts only if its width is under a fifth of its energy, and this one's width is 1.06 eV. That polarisation has no plasmon up to 18 eV. By axis, the lowest plasmons are: none under 8 eV (a zero at 2.45 eV is too damped) along a, 7.40 eV (a zero at 0.39 eV is too damped) along b and none under 8 eV (a zero at 2.46 eV is too damped) along c.", "Up to 8 eV, the mean ε₂ of the transitions between bands has local peaks of 4.7 at 2.9 eV and 4.9 at 4.1 eV. For light polarised along a, the ε₂ of the transitions between bands is already over 1 at 0.3 eV, the lowest energy that is looked at, so no onset is given.", "At 633 nm, by axis, ε is −4.0 + 3.1i along a, 2.1 + 11i along b and −4.1 + 4.0i along c. Depending on the polarisation, it reflects 61% along a, 40% along b and 58% along c, a contrast of 21 points.", "Between 0.5 and 5 eV, a small sphere of it in water absorbs with its most prominent peak at 2.08 eV, where its cross-section for each volume is 56 μm² per μm³ and ε is −2.7 + 2.5i for the polarisation that absorbs most. The sphere's plasmon needs ε₁ near −3.5 and a small ε₂.", "From 4.99 eV to 7.39 eV, ε₁ is negative for one polarisation and positive for another, and that is the widest of several such stretches. But to count as hyperbolic it has to be larger in size than ε₂ in both, and no such range is 0.05 eV wide. Within that stretch it comes nearest at 5.48 eV, where ε is 0.68 + 3.0i along a, −0.91 + 3.7i along b and 0.61 + 3.0i along c."]}, "run_times": {"this_property": ["r²SCAN single point with independent-particle optics (14 atoms, 144 k-points, 36-point k-mesh for the optics, 255 bands, k·p interpolation between the k-points): 39 s on 16 vCPUs (AMD EPYC)."]}}